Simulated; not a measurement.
{"material": "amorphous SiO₂/largely crystalline HfO₂ with an oxide layer of 75% Na and 25% Dy", "family": "dipole layers between amorphous silica and largely crystalline hafnia", "design": {"dopant": "Na", "codopant": "Dy", "share": 25}, "added_cations_1e14_per_cm2": {"Dy": 1.81, "Na": 5.44}, "method": "Learned potentials made this structure. NEP89 quenched the two films, and PET-MAD relaxed them, and then, with every mass set to 25 u, melted the middle of the stack at 5000 K, held it at 3200 K for 4.5 ps, cooled it to 1400 K in 9 ps and then to 100 K, and relaxed it. r²SCAN in our DFT code at 500 eV (PAW, Γ point, dipole correction) then relaxed it for up to 12 steps, towards 0.12 eV/Å. Atoms tagged 0 stayed where the potentials put them, and those tagged 2 moved as one body. The undoped stacks' and crystalline oxides' values were calculated beforehand in our DFT code, with the same PAW files. A threshold shift is the vacuum step of a blank, which is the same stack with a layer of HfO₂, less this stack's. The learned potential is poor for open 4f shells, so it melted Y in place of Dy, and only the DFT relaxation tells the two apart. There Dy is trivalent, with its 4f electrons held in the core, so their levels are left out of the gap.", "check_against_measurements": "This method missed its check: for six elements, differences between mean shifts were 0.32 V off, where 0.25 was allowed and predicting no change gives 0.44. That supports a large change's direction, and not its size. The other quantities are unchecked. Measured with Dy alone, in other stacks: about −0.25 V from a 1 nm cap, of which an unknown share reached the interface (Van Elshocht et al., Journal of Vacuum Science and Technology B 27, 209, 2009). No measured shift was compared for Na.", "limits": "There is no silicon channel, gate metal or fixed charge, and the layer was put at the interface by hand. The potentials have no explicit long-range electrostatics. PET-MAD's energies favour large dipoles more than r²SCAN's do, so it probably exaggerates differences between layers. The slab's free faces can set its gap. The melt's height is fixed by an assumed volume for each oxide, which the added thickness mostly repeats.", "note": "This is one small glass. Its step scatters from glass to glass by 0.6 to 1.2 V, depending on the layer, so only the mean of many is a prediction. A state's shares are as our DFT code divides it among the atoms, and another division would give other shares.", "caution": "Some of these results are doubtful; see the notes after them.", "zero_of_the_shifts": "The blank only adds HfO₂ to HfO₂, which should shift nothing, yet its vacuum step lies 0.26 ± 0.05 V from that of the stack with no layer, for an unknown cause. So the zero of these shifts is unsure by about that much, and those from the blank were mostly more negative than the measured ones.", "threshold_shift_of_all_cells_V": {"mean": -1.34, "standard_error": 0.082, "cells": 127, "mean_from_the_stack_with_no_layer": -1.087}, "r2SCAN": {"vacuum_step_hafnia_less_silica_eV": -0.997, "slab_gap_eV": 4.261, "highest_filled_state_shares": {"O": 0.94, "Si": 0.05, "Hf": 0.0, "Dy": 0.0, "Na": 0.01}, "lowest_empty_state_shares": {"O": 0.41, "Si": 0.0, "Hf": 0.58, "Dy": 0.01, "Na": 0.0}, "threshold_shift_V": 0.081, "largest_force_left_eV_per_angstrom": 0.097, "dopants": {"Dy": {"effective_coordination_number": 4.86, "oxygen_bond_angstrom": 2.234, "share_of_its_oxygens_on_Si": 0.27, "share_of_its_oxygens_on_Hf": 0.82}, "Na": {"effective_coordination_number": 3.34, "oxygen_bond_angstrom": 2.374, "share_of_its_oxygens_on_Si": 0.58, "share_of_its_oxygens_on_Hf": 0.58}}, "Si_O_Si_bridges": 42, "oxygens_on_one_Si": 12, "O_O_bonds": 0}, "structure_from_the_learned_potentials": {"cell_angstrom": [10.5, 10.5, 29.0], "elements": "O O O O O O O O O O Si O O Si O Si O Si Si Si O O Si O Si Si O O O O O O O O O Si Si Si Si O O O O Si Si Si Si O O O O O O Si O Si Si Si O Si Si O O O Si O O O O O O O O O Hf O O Hf O O O O Hf Hf O Hf Hf O O O O O O O Hf Hf Hf O O O Hf O O O O Hf O O O O O Hf Hf O O O O Hf O O O Hf Hf O O Hf Hf O O O Hf O Hf O O Hf Hf O Hf O Hf O O O O Dy Na O O O O Na O Na Dy Na Na Na", "tags": "11111101011001100110110011000111111010000000110010101101010001010100000021221212222211112112111112211221111222121222221121212211222221111121221111111111111111", "positions_angstrom": [[1.235, 7.645, 11.5], [2.742, 5.24, 15.965], [9.364, 9.998, 10.949], [1.176, 0.618, 10.377], [9.381, 4.194, 10.988], [9.842, 3.109, 13.436], [4.453, 9.65, 6.987], [0.165, 5.614, 12.754], [8.537, 1.467, 6.538], [9.09, 6.805, 11.055], [3.62, 4.758, 14.694], [7.376, 3.233, 5.225], [0.946, 4.693, 7.227], [2.921, 2.089, 13.204], [5.662, 0.122, 10.811], [6.876, 3.673, 9.148], [5.668, 2.308, 6.75], [6.005, 9.265, 11.663], [1.719, 2.19, 10.589], [7.638, 4.477, 6.266], [7.29, 4.909, 10.113], [6.971, 2.132, 9.679], [7.037, 1.801, 6.01], [3.736, 7.984, 9.046], [10.368, 1.652, 14.024], [10.365, 10.3, 9.76], [4.227, 7.091, 6.639], [0.634, 2.072, 6.818], [2.06, 8.692, 7.12], [9.44, 0.458, 13.389], [4.339, 6.086, 10.865], [4.109, 6.116, 13.904], [4.984, 4.019, 15.147], [1.083, 3.304, 11.58], [9.71, 8.34, 13.015], [10.15, 5.696, 7.251], [8.988, 9.691, 12.492], [1.544, 3.213, 7.556], [5.978, 0.838, 9.397], [6.539, 0.26, 5.633], [0.088, 8.867, 8.952], [5.784, 6.479, 8.616], [7.687, 3.846, 7.764], [4.573, 2.698, 7.876], [7.912, 6.068, 14.952], [4.93, 7.091, 9.843], [0.469, 8.68, 7.37], [9.09, 5.178, 6.125], [6.028, 8.111, 10.538], [5.279, 3.87, 8.791], [4.924, 8.826, 12.794], [10.352, 9.984, 6.595], [3.057, 1.95, 11.511], [10.367, 7.146, 12.072], [9.738, 0.863, 8.725], [10.359, 4.089, 12.261], [5.798, 6.813, 7.008], [8.838, 5.485, 10.184], [4.536, 1.378, 8.832], [9.944, 0.983, 7.125], [3.575, 8.362, 7.457], [7.381, 9.552, 12.47], [6.461, 5.6, 6.179], [2.896, 3.715, 13.629], [6.073, 9.755, 6.85], [3.988, 1.212, 13.944], [9.519, 5.755, 8.744], [6.605, 8.215, 6.698], [3.15, 3.108, 7.215], [6.627, 10.364, 8.266], [1.504, 2.949, 9.144], [10.481, 7.232, 6.853], [4.605, 1.338, 21.958], [9.49, 7.983, 19.858], [1.103, 8.059, 23.347], [1.1, 9.313, 21.764], [9.324, 6.709, 15.221], [6.352, 5.474, 22.247], [2.763, 10.243, 20.093], [1.105, 6.588, 21.959], [6.351, 4.1, 23.717], [8.099, 9.315, 21.764], [9.852, 5.476, 22.247], [4.605, 2.807, 23.349], [4.894, 5.298, 17.925], [0.946, 4.992, 19.295], [8.052, 3.67, 19.761], [6.664, 6.514, 16.011], [8.102, 6.59, 21.957], [6.301, 2.813, 19.943], [2.845, 5.0, 20.016], [1.106, 4.062, 21.767], [8.526, 2.091, 18.74], [6.421, 0.086, 20.135], [2.992, 6.947, 17.021], [1.129, 8.809, 19.608], [6.188, 1.404, 18.405], [2.854, 1.66, 23.775], [2.852, 4.101, 23.725], [5.032, 10.127, 17.917], [6.475, 8.682, 17.058], [9.848, 1.661, 23.774], [2.854, 6.911, 23.775], [6.562, 9.165, 15.177], [9.964, 0.065, 20.173], [6.183, 4.479, 16.604], [1.882, 8.053, 15.916], [6.352, 9.351, 23.722], [8.103, 1.343, 21.948], [4.603, 6.59, 21.956], [0.561, 9.579, 17.99], [9.85, 0.225, 22.248], [4.678, 4.121, 19.532], [6.351, 6.909, 23.774], [9.852, 6.911, 23.773], [4.609, 9.314, 21.762], [4.6, 4.062, 21.766], [2.852, 0.225, 22.247], [3.101, 7.968, 18.948], [4.436, 2.517, 18.418], [1.102, 1.338, 21.964], [4.507, 9.245, 19.622], [4.604, 8.059, 23.347], [0.402, 3.586, 18.15], [2.853, 9.352, 23.716], [8.103, 2.809, 23.343], [5.496, 7.602, 14.339], [7.565, 10.306, 17.762], [8.103, 4.067, 21.761], [6.357, 1.658, 23.772], [8.102, 8.06, 23.348], [9.851, 4.103, 23.718], [6.355, 0.222, 22.246], [0.99, 6.68, 18.211], [4.586, 7.882, 16.251], [7.978, 6.678, 19.274], [8.314, 9.699, 19.555], [7.072, 6.495, 13.596], [1.103, 2.811, 23.351], [1.425, 1.422, 13.592], [2.854, 5.473, 22.252], [9.848, 9.352, 23.719], [7.959, 4.868, 18.092], [6.527, 5.353, 20.165], [6.798, 2.541, 16.812], [9.11, 3.091, 16.776], [5.866, 5.152, 12.14], [9.602, 5.284, 20.122], [10.154, 1.666, 15.601], [6.414, 8.061, 19.308], [7.916, 4.467, 15.308], [2.83, 10.019, 15.004], [8.286, 7.806, 17.623], [2.574, 5.904, 12.072], [10.348, 7.962, 16.59], [0.796, 1.339, 18.705], [6.056, 0.952, 14.646], [2.714, 9.189, 10.997]]}, "structure_after_r2SCAN": {"cell_angstrom": [10.5, 10.5, 29.0], "elements": "O O O O O O O O O O Si O O Si O Si O Si Si Si O O Si O Si Si O O O O O O O O O Si Si Si Si O O O O Si Si Si Si O O O O O O Si O Si Si Si O Si Si O O O Si O O O O O O O O O Hf O O Hf O O O O Hf Hf O Hf Hf O O O O O O O Hf Hf Hf O O O Hf O O O O Hf O O O O O Hf Hf O O O O Hf O O O Hf Hf O O Hf Hf O O O Hf O Hf O O Hf Hf O Hf O Hf O O O O Dy Na O O O O Na O Na Dy Na Na Na", "tags": "11111101011001100110110011000111111010000000110010101101010001010100000021221212222211112112111112211221111222121222221121212211222221111121221111111111111111", "positions_angstrom": [[1.204, 7.499, 11.509], [2.514, 5.187, 15.854], [9.382, 9.979, 10.973], [1.171, 0.6, 10.363], [9.365, 4.141, 10.926], [9.725, 2.999, 13.358], [4.453, 9.65, 6.987], [0.069, 5.517, 12.785], [8.537, 1.467, 6.538], [9.051, 6.756, 11.078], [3.431, 4.69, 14.624], [7.376, 3.233, 5.225], [0.946, 4.693, 7.227], [2.812, 1.984, 13.223], [5.691, 0.128, 10.817], [6.876, 3.673, 9.148], [5.668, 2.308, 6.75], [5.997, 9.233, 11.615], [1.704, 2.162, 10.584], [7.638, 4.477, 6.266], [7.271, 4.911, 10.109], [6.971, 2.133, 9.68], [7.037, 1.801, 6.01], [3.736, 7.984, 9.046], [10.275, 1.581, 14.018], [10.361, 10.29, 9.759], [4.227, 7.091, 6.639], [0.634, 2.072, 6.818], [2.06, 8.692, 7.12], [9.342, 0.356, 13.457], [4.342, 6.1, 10.871], [3.918, 6.027, 13.798], [4.802, 3.971, 15.083], [1.052, 3.282, 11.56], [9.687, 8.27, 13.029], [10.15, 5.696, 7.251], [8.969, 9.62, 12.493], [1.544, 3.213, 7.556], [5.978, 0.838, 9.397], [6.539, 0.26, 5.633], [0.088, 8.867, 8.952], [5.784, 6.479, 8.616], [7.687, 3.846, 7.764], [4.573, 2.698, 7.876], [7.688, 5.987, 14.896], [4.927, 7.093, 9.831], [0.469, 8.68, 7.37], [9.09, 5.178, 6.125], [6.051, 8.115, 10.47], [5.279, 3.87, 8.791], [4.857, 8.794, 12.684], [10.352, 9.984, 6.595], [3.02, 1.898, 11.535], [10.329, 7.051, 12.1], [9.738, 0.863, 8.725], [10.291, 4.009, 12.235], [5.798, 6.813, 7.008], [8.823, 5.461, 10.172], [4.536, 1.378, 8.832], [9.944, 0.983, 7.125], [3.575, 8.362, 7.457], [7.358, 9.485, 12.455], [6.461, 5.6, 6.179], [2.73, 3.61, 13.602], [6.073, 9.755, 6.85], [3.863, 1.125, 14.014], [9.519, 5.755, 8.744], [6.605, 8.215, 6.698], [3.15, 3.108, 7.215], [6.627, 10.364, 8.266], [1.504, 2.949, 9.144], [10.481, 7.232, 6.853], [4.244, 1.197, 21.842], [9.188, 7.846, 19.82], [0.742, 7.918, 23.232], [0.739, 9.172, 21.649], [9.101, 6.608, 15.196], [5.99, 5.333, 22.131], [2.425, 10.098, 19.993], [0.744, 6.446, 21.844], [5.99, 3.958, 23.602], [7.738, 9.174, 21.649], [9.491, 5.335, 22.132], [4.243, 2.666, 23.233], [4.596, 5.153, 17.825], [0.639, 4.986, 19.207], [7.737, 3.572, 19.629], [6.455, 6.47, 15.952], [7.741, 6.449, 21.842], [5.997, 2.669, 19.752], [2.53, 4.933, 19.925], [0.745, 3.92, 21.652], [8.714, 2.258, 18.673], [6.0, -0.03, 20.005], [2.755, 6.864, 16.94], [0.781, 8.687, 19.506], [5.666, 1.28, 18.289], [2.493, 1.519, 23.659], [2.491, 3.96, 23.61], [4.602, 9.996, 17.752], [6.181, 8.631, 16.962], [9.487, 1.52, 23.659], [2.493, 6.77, 23.66], [6.331, 9.08, 15.087], [9.569, -0.068, 20.063], [5.973, 4.41, 16.563], [1.656, 8.022, 15.899], [5.991, 9.21, 23.607], [7.742, 1.202, 21.833], [4.242, 6.448, 21.84], [0.26, 9.536, 17.915], [9.489, 0.084, 22.132], [4.328, 4.005, 19.439], [5.99, 6.767, 23.658], [9.491, 6.77, 23.658], [4.248, 9.173, 21.647], [4.239, 3.921, 21.651], [2.491, 0.084, 22.132], [2.839, 7.814, 18.851], [3.95, 2.373, 18.396], [0.74, 1.196, 21.849], [4.171, 9.116, 19.532], [4.243, 7.918, 23.231], [0.339, 3.749, 17.85], [2.492, 9.211, 23.6], [7.741, 2.668, 23.228], [5.281, 7.508, 14.232], [7.171, 10.321, 17.698], [7.742, 3.926, 21.646], [5.996, 1.517, 23.656], [7.741, 7.918, 23.233], [9.49, 3.961, 23.603], [5.994, 0.081, 22.131], [0.663, 6.718, 18.189], [4.339, 7.783, 16.138], [7.662, 6.579, 19.212], [7.956, 9.542, 19.43], [6.88, 6.433, 13.533], [0.741, 2.67, 23.236], [1.306, 1.338, 13.536], [2.492, 5.332, 22.136], [9.486, 9.211, 23.604], [7.688, 4.867, 17.987], [6.176, 5.244, 20.056], [6.552, 2.515, 16.927], [9.02, 3.167, 16.691], [5.777, 5.015, 12.117], [9.26, 5.153, 20.012], [10.064, 1.669, 15.59], [6.065, 7.948, 19.188], [7.683, 4.386, 15.227], [2.937, 10.086, 15.616], [8.026, 7.896, 17.637], [2.492, 5.686, 11.901], [10.113, 7.951, 16.499], [0.373, 1.302, 18.613], [6.017, 0.732, 14.321], [2.737, 9.04, 11.248]]}, "notes_on_the_results": {"known_limit": "Where our DFT code holds a lanthanide's 4f shell in the core, it uses pslibrary's PAW files with an added f projector. That projector was set by agreement with VASP, so a repeat in VASP isn't wholly independent. "}, "run_times": ["melt and quench of 2 cells with the learned potential PET-MAD, 64 runs (158 atoms): 2,603 to 5,170 s each on 4 vCPUs (AMD EPYC, Intel Xeon).", "r²SCAN relaxation in our DFT code, 127 runs (158 atoms): 119 to 779 s each on 16 vCPUs (AMD EPYC, Intel Xeon).", "HSE06 single point in our DFT code, 4 runs (158 atoms): 431 to 1,361 s each on 16 vCPUs (AMD EPYC, Intel Xeon)."]}